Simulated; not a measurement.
{"formula": "SrS", "space_group": "Fm-3m", "property": "the optical frequencies, with the atoms that move in each", "method": {"name": "lattice dynamics at Γ, starting from the crystal as relaxed in r²SCAN0", "program": "our DFT code", "run_in": "r²SCAN0", "as_run": ["Our DFT code calculated the vibrations at Γ by perturbation theory in r²SCAN0, for the relaxed crystal."], "in_general": "The harmonic frequencies at the zone centre of the primitive cell are calculated in the ground state's own method and magnetic order, for a metal or an insulator. They leave out the longitudinal shift, anharmonicity and the rest of the zone, so they can't show that a crystal is stable. Against 15 or more crystals' measurements, r²SCAN's and HSE06's highest frequency was typically 2 or 3% off, more if soft. Our DFT code gives the force constants, or VASP the forces on displaced atoms, from which our own scripts take them. The scripts impose the crystal's symmetry and the acoustic sum rule, and find the modes."}, "notes": ["Our DFT code calculated the vibrations at Γ by perturbation theory in r²SCAN0, for the relaxed crystal."], "values": {"lowest_optical_vibration_at_Γ_in_cm⁻¹": 188, "highest_vibration_at_Γ_without_the_longitudinal_shift_in_cm⁻¹": 188}, "structure": {"cell": {"a": 6.032}, "sites": [["Sr", "4a", 0, 0, 0], ["S", "4b", 0.5, 0.5, 0.5]], "relaxed_in": "r²SCAN0", "starting_structure": "a measured one from the Crystallography Open Database"}, "notes_on_the_results": {"notes": ["Optical vibrations at Γ in cm⁻¹: 188 (×3). Its kinetic energy is 73% S and 27% Sr. In a polar crystal these are the transverse frequencies.", "Each element's frequency in cm⁻¹, if one of its atoms moved in every primitive cell, all in step, with the other atoms held, as a root mean square over sites and directions: Sr 97 and S 161. The root mean square of all the frequencies at Γ, with the three acoustic ones as zero, is 133 cm⁻¹."]}, "run_times": {"this_calculation": ["Our DFT code, r²SCAN0 DFPT Γ-point phonons with their ground state (2 atoms, 6×6×6 k-mesh): 15 s on 16 vCPUs (Intel Xeon)."]}}